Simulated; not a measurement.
{"formula": "Ba2SrCa3Te6", "space_group": "C2/m", "property": "Seebeck coefficient against doping and temperature", "of": {"carriers": "holes"}, "method": {"name": "Boltzmann equation at a constant relaxation time, on HSE06's bands with spin–orbit coupling, as our own script fitted them to its levels and r²SCAN's", "program": "The DFT code and BoltzTraP2 26.3.1", "known_error": "In our only tests with gaps over 1 eV in r²SCAN, on three oxides and TiCoSb, whose gaps reach 2.2 eV, it fell short of all 14 measured coefficients, typically by a third. Our checks add no k-points between the lines that a note describes, so a value can occasionally be off by several times what they show, above all where many bands cross near an edge, as in a supercell."}, "notes": ["Each mass is that of one parabolic band with as many holes and the same conductivity or Seebeck coefficient.", "The values without an axis are for grains of all orientations side by side. In so low a symmetry the axes are the conductivity's principal ones, which are found anew at each doping and temperature.", "While one sign of carrier conducts, the coefficient depends on how the relaxation time changes with energy, and not on its length. The second set of values has scattering in proportion to the density of states, which in doped crystals missed measurements by more, nearly always falling short, and sometimes had the wrong sign.", "The highest power factor is sought among the dopings of 10¹⁷ to 10²¹ per cm³ that give the coefficient the carriers' own sign, and leave the Fermi level within 0.5 eV of the gap.", "Doping only moves the Fermi level in the static crystal's bands, which is crude at 10²¹ per cm³. Phonon drag and polarons are left out, and whether the crystal can be so doped or so heated isn't calculated.", "The remaining notes are on the crystal's structure and ground state.", "The gap in r²SCAN+rVV10 is typically 20 to 30% too narrow, by our tests.", "With spin–orbit coupling a gap in r²SCAN+rVV10 is usually too narrow, so it needn't be nearer the real one than the gap without."], "structure": {"cell": {"a": 20.435, "b": 4.68, "c": 9.386, "beta": 103.44}, "sites": [["Ba", "4i", 0.3341, 0, 0.6683], ["Sr", "2a", 0, 0, 0], ["Ca", "2c", 0, 0, 0.5], ["Ca", "4i", 0.3332, 0, 0.1655], ["Te", "4i", 0.1607, 0, 0.5979], ["Te", "4i", 0.1691, 0, 0.0669], ["Te", "4i", 0.4941, 0, 0.2545]], "relaxed_in": "r²SCAN+rVV10", "starting_structure": "a calculated one from the Alexandria database"}, "values": {"net_doping_per_cm3": [1e+18, 1e+19, 1e+20, 1e+21], "seebeck_coefficient_microvolt_per_K": {"300 K": [436, 250, 99, 25], "600 K": [545, 349, 169, 49], "900 K": [604, 406, 218, 72]}, "seebeck_coefficient_with_scattering_by_density_of_states_microvolt_per_K": {"300 K": [347, 170, 59, 2], "600 K": [467, 275, 112, 7], "900 K": [530, 334, 153, 17]}, "seebeck_coefficient_by_axis_microvolt_per_K": {"best conducting": {"300 K": [419, 236, 98, 25], "600 K": [538, 343, 167, 47], "900 K": [600, 404, 217, 78]}, "second": {"300 K": [447, 258, 100, 26], "600 K": [549, 352, 170, 53], "900 K": [606, 409, 219, 70]}, "third": {"300 K": [448, 259, 99, 24], "600 K": [549, 352, 170, 47], "900 K": [604, 407, 217, 68]}}, "conductivity_over_relaxation_time_1e18_per_ohm_m_s": {"300 K": [0.055, 0.54, 5.1, 37], "600 K": [0.051, 0.5, 4.8, 35], "900 K": [0.046, 0.46, 4.5, 33]}, "conductivity_over_relaxation_time_by_axis_1e18_per_ohm_m_s": {"best conducting": {"300 K": [0.063, 0.6, 5.1, 38], "600 K": [0.053, 0.52, 4.8, 36], "900 K": [0.047, 0.47, 4.5, 34]}, "second": {"300 K": [0.051, 0.51, 5.1, 36], "600 K": [0.05, 0.49, 4.8, 35], "900 K": [0.046, 0.46, 4.4, 33]}, "third": {"300 K": [0.051, 0.51, 5.1, 36], "600 K": [0.049, 0.49, 4.8, 34], "900 K": [0.046, 0.46, 4.4, 32]}}, "undoped_seebeck_coefficient_microvolt_per_K": {"900 K": -294}, "undoped_seebeck_coefficient_with_scattering_by_density_of_states_microvolt_per_K": {"900 K": -116}, "undoped_seebeck_coefficient_by_axis_microvolt_per_K": {"best conducting": {"900 K": -308}, "second": {"900 K": -315}, "third": {"900 K": -257}}, "undoped_conductivity_over_relaxation_time_1e18_per_ohm_m_s": {"900 K": 4.4e-05}, "undoped_conductivity_over_relaxation_time_by_axis_1e18_per_ohm_m_s": {"best conducting": {"900 K": 4.5e-05}, "second": {"900 K": 4.5e-05}, "third": {"900 K": 4.3e-05}}, "undoped_carriers_of_each_sign_per_cm3": {"900 K": 370000000000000.0}, "fermi_level_below_the_valence_band_top_eV": {"300 K": [-0.06, 0.01, 0.11, 0.41], "600 K": [-0.18, -0.06, 0.09, 0.4], "900 K": [-0.34, -0.16, 0.05, 0.38]}, "conductivity_mass_in_electron_masses": {"300 K": [0.51, 0.52, 0.55, 0.77], "600 K": [0.56, 0.56, 0.59, 0.8], "900 K": [0.61, 0.61, 0.63, 0.85]}, "seebeck_mass_in_electron_masses": {"300 K": [0.64, 0.68, 0.77, 0.84], "600 K": [0.75, 0.75, 0.78, 0.83], "900 K": [0.78, 0.79, 0.8, 0.83]}, "highest_power_factor_over_relaxation_time_1e10_W_per_m_K2_s": {"300 K": 5.1, "600 K": 14, "900 K": 24}, "doping_at_that_power_factor_per_cm3": {"300 K": 7e+19, "600 K": 2e+20, "900 K": 3e+20}, "seebeck_coefficient_at_that_power_factor_microvolt_per_K": {"300 K": 123, "600 K": 136, "900 K": 146}, "gap_of_these_bands_eV": 1.93}, "ground_state": {"method": "r²SCAN+rVV10", "program": "dft", "energy_above_hull_meV_per_atom": 24, "magnetic_order": "none"}, "notes_on_the_results": {"notes": ["The bands are r²SCAN's, corrected by a fit to HSE06's own levels at 36 k-points. Near the edges the fit misses a point that is left out of it by about 2 meV, on average.", "The bands have a gap of 1.93 eV, against a gap of 1.61 eV in r²SCAN with spin–orbit coupling.", "Within 0.3 eV of their top, the valence bands have maxima at Γ (one valley) and at Γ (one valley, 0.04 eV lower).", "The sums count the calculated bands' states within 1.2 eV of the band edges, with BoltzTraP2's limit on the Fermi function's argument (fd._FD_XMAX) set to 60. For the second set, our script finds the mean squared velocity at each energy in bins of 0.005 meV, on up to eight randomly shifted k-meshes.", "BoltzTraP2 interpolated the bands from 1,455 k-points that symmetry leaves distinct, and misses further points near the edges by about 1 meV. The crystal's lattice planes lie up to 9.9 Å apart, so each k-point near a band edge was put on a line of 16 across the zone, at right angles to those planes. As a check, the sums were repeated with lines of half as many, and with a Fourier series that is smoother from one line to the next, each time with other random shifts. That changes the given tables of Seebeck coefficients and conductivities by 5% or less, with a coefficient's size taken as at least 86 μV/K and at most 500.", "The undoped values hang on the gap, and the coefficient above all on the assumption that electrons and holes have the same relaxation time. At 900 K they hold only for a perfect crystal, since a real one's defects can outnumber so few carriers. At 300 and 600 K so few carriers cross the gap that they aren't given."]}, "run_times": {"this_property": ["r²SCAN single point, 2 runs (12 atoms): 15 s (24 k-points) and 35 s (96 k-points) on 4 vCPUs (AMD EPYC).", "r²SCAN single point with band energies, 2 runs (12 atoms, 24 k-points): 14 s (bands at 54 k-points) and 16 s (bands at 74 k-points) on 16 vCPUs (AMD EPYC).", "r²SCAN single point with band energies (12 atoms, 24 k-points, bands at 11 k-points): 16 s on 4 vCPUs (AMD EPYC).", "r²SCAN+SOC single point with band energies, 8 runs (12 atoms, 24 k-points): from 9 s (bands at 6 k-points) to 60 s (bands at 84 k-points) on 16 vCPUs, summing to 4.6 min.", "Gaussian-process model of a hybrid's correction to the bands, 3 runs: 1 to 2 s each on 4 vCPUs (Intel Xeon), summing to 4 s.", "HSE06+SOC single point with band energies, 3 runs (12 atoms, 10 k-points, light settings): from 2.1 min (bands at 9 k-points) to 2.9 min (bands at 12 k-points) on 32 vCPUs (Intel Xeon), summing to 7.3 min.", "r²SCAN+SOC single point with band energies, 11 runs (12 atoms, 24 k-points): from 59 s to 3.6 min (both of those: bands at 96 k-points) on 16 vCPUs (Intel Xeon), summing to 27 min.", "BoltzTraP2, band interpolation and Boltzmann transport, 3 runs (12 atoms, 10 bands): from 12 s (735 irreducible k-points) to 14 s (1,455 irreducible k-points) on 4 vCPUs (AMD EPYC), summing to 39 s.", "BoltzTraP2, band interpolation and search for valleys (12 atoms, 10 bands, 404 irreducible k-points): 3 s on 4 vCPUs (AMD EPYC).", "Together these used 13 vCPU-hours."]}}